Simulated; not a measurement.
{"formula": "K3SiF7", "space_group": "P4/mbm", "property": "band gap under pressure", "method": {"name": "r²SCAN, from cells of slightly less and more volume with the shape and atoms relaxed, at 0 K", "program": "dft", "known_error": "In our tests of r²SCAN on nine mostly stiff crystals without moments, the gap's dE/d ln V was on average 1.0 eV from the measured one and its dE/dP 7 meV per GPa, though a soft crystal's error per GPa can be many times that."}, "notes": ["The remaining notes are on the crystal's structure and ground state.", "The gap of a halide in r²SCAN is typically 25 to 35% too narrow, by our tests."], "structure": {"cell": {"a": 7.623, "c": 5.521}, "sites": [["K", "2a", 0, 0, 0], ["K", "4h", 0.1919, 0.6919, 0.5], ["Si", "2d", 0, 0.5, 0], ["F", "2b", 0, 0, 0.5], ["F", "4g", 0.1567, 0.6567, 0], ["F", "8k", 0.3899, 0.8899, 0.2191]], "relaxed_in": "r²SCAN", "starting_structure": "a calculated one from the Materials Project"}, "values": {"gap_slope_with_pressure_meV_per_GPa": 155, "gap_slope_with_log_volume_eV": -5.5, "least_direct_gap_slope_with_log_volume_eV": -5.5, "hydrostatic_bulk_modulus_GPa": 35.4}, "ground_state": {"method": "r²SCAN", "program": "dft", "energy_above_hull_meV_per_atom": 0, "band_gap_eV": 7.16, "magnetic_order": "none"}, "notes_on_the_results": {"notes": ["With 2% less and more volume (steps of 0.02 in ln V), and the shape and atoms relaxed, the pressure changes by +0.75 and −0.66 GPa, which is a bulk modulus of 35.4 GPa. Each 1% of volume changes a by 0.39% and c by 0.23%.", "The r²SCAN gap changes by +112 meV when squeezed and by −108 meV when stretched, so dE/d ln V is −5.50 eV and dE/dP is 155.5 meV per GPa.", "The gap stays direct, so the least direct gap has nearly the same slope."]}, "run_times": {"this_property": ["r²SCAN relaxation in a fixed cell, 5 runs (22 atoms, 175 k-points): from 8 s (1 step) to 16 s (3 steps) on 16 vCPUs (AMD EPYC), summing to 61 s.", "r²SCAN single point with band energies, 3 runs (22 atoms, bands at 30 k-points): from 7 s (45 k-points) to 9 s (36 k-points) on 16 vCPUs (AMD EPYC), summing to 25 s.", "Together these used 23 vCPU-minutes."]}}